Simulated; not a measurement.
{"material": "amorphous SiO₂/largely crystalline HfO₂ with an oxide layer of 75% Gd and 25% Sr", "family": "dipole layers between amorphous silica and largely crystalline hafnia", "design": {"dopant": "Sr", "codopant": "Gd", "share": 75}, "added_cations_1e14_per_cm2": {"Gd": 5.44, "Sr": 1.81}, "method": "Learned potentials made this structure. NEP89 quenched the two films, and PET-MAD relaxed them, and then, with every mass set to 25 u, melted the middle of the stack at 5000 K, held it at 3200 K for 4.5 ps, cooled it to 1400 K in 9 ps and then to 100 K, and relaxed it. r²SCAN in VASP at 420 eV (PAW, Γ point, dipole correction) then relaxed it for up to 12 steps, towards 0.12 eV/Å. Atoms tagged 0 stayed where the potentials put them, and those tagged 2 moved as one body. A threshold shift is the vacuum step of a blank, which is the same stack with a layer of HfO₂, less this stack's. The learned potential is poor for open 4f shells, so it melted Y in place of Gd, and only the DFT relaxation tells the two apart. There Gd is trivalent, with its 4f electrons held in the core, so their levels are left out of the gap. Our DFT code has no PAW file of Eu, Gd or Yb with 4f in the core, so VASP calculated these cells. The undoped ones are our DFT code's.", "check_against_measurements": "This method missed its check: for six elements, differences between mean shifts were 0.32 V off, where 0.25 was allowed and predicting no change gives 0.44. That supports a large change's direction, and not its size. The other quantities are unchecked. Measured with Gd alone, in other stacks: about −0.35 V from a cap of unknown dose, though +0.11 V without the gate's silicon overlayer (Caraveo-Frescas et al., Applied Physics Letters, 2012). Measured with Sr alone, in other stacks: the most negative of five caps of unknown dose (Kirsch et al., Applied Physics Letters, 2008), whose shifts were 0.25 to 0.6 V in size (Sivasubramani et al., VLSI Symposium 2007).", "limits": "There is no silicon channel, gate metal or fixed charge, and the layer was put at the interface by hand. The potentials have no explicit long-range electrostatics. PET-MAD's energies favour large dipoles more than r²SCAN's do, so it probably exaggerates differences between layers. The slab's free faces can set its gap. The melt's height is fixed by an assumed volume for each oxide, which the added thickness mostly repeats.", "note": "This is one small glass. Its step scatters from glass to glass by 0.6 to 1.2 V, depending on the layer, so only the mean of many is a prediction. A state's shares are of its weight inside VASP's PAW spheres, and another division would give other shares.", "zero_of_the_shifts": "The blank only adds HfO₂ to HfO₂, which should shift nothing, yet its vacuum step lies 0.26 ± 0.05 V from that of the stack with no layer, for an unknown cause. So the zero of these shifts is unsure by about that much, and those from the blank were mostly more negative than the measured ones.", "threshold_shift_of_all_cells_V": {"mean": -0.618, "standard_error": 0.074, "cells": 128, "mean_from_the_stack_with_no_layer": -0.353}, "r2SCAN": {"vacuum_step_hafnia_less_silica_eV": -2.336, "slab_gap_eV": 3.36, "highest_filled_state_shares": {"Si": 0.0, "O": 0.93, "Hf": 0.0, "Sr": 0.0, "Gd": 0.06}, "lowest_empty_state_shares": {"Si": 0.0, "O": 0.14, "Hf": 0.86, "Sr": 0.0, "Gd": 0.0}, "threshold_shift_V": 0.72, "largest_force_left_eV_per_angstrom": 0.09, "dopants": {"Gd": {"effective_coordination_number": 5.56, "oxygen_bond_angstrom": 2.29, "share_of_its_oxygens_on_Si": 0.41, "share_of_its_oxygens_on_Hf": 0.56}, "Sr": {"effective_coordination_number": 6.32, "oxygen_bond_angstrom": 2.567, "share_of_its_oxygens_on_Si": 0.57, "share_of_its_oxygens_on_Hf": 0.43}}, "Si_O_Si_bridges": 43, "oxygens_on_one_Si": 10, "O_O_bonds": 0}, "structure_from_the_learned_potentials": {"cell_angstrom": [10.5, 10.5, 29.0], "elements": "Si O Si O O O O O O Si O O O O Si Si O Si O Si O O O O Si O Si Si O O Si O O Si Si Si O O O Si O Si O O O Si Si Si Si O O O O O O O O O O O Si Si O O Si O O Si O O O O Hf O O O O O O O O O O O Hf Hf Hf O Hf O O O O O Hf Hf O O Hf O Hf O O O Hf O O O O Hf Hf O O Hf O O O O Hf Hf O O Hf Hf O O Hf O O Hf O O O Hf Hf O O O Hf O Hf O Hf O Sr Sr O O Gd Gd O O Gd O O Gd Gd O O O O O Gd", "tags": "1110101011001010111000011000011000001001101011011110011011100010000111001111212221121112122211122121222212112221222121112112111221111221122122221111111111111111111", "positions_angstrom": [[7.691, 3.92, 11.782], [0.227, 0.778, 10.457], [2.528, 8.493, 11.584], [9.895, 1.526, 6.092], [4.554, 4.905, 12.494], [2.95, 8.216, 5.37], [3.493, 8.051, 12.798], [3.954, 6.67, 8.795], [6.385, 7.083, 14.117], [0.602, 0.472, 12.056], [7.539, 0.433, 5.324], [5.524, 9.154, 5.295], [1.468, 7.243, 11.577], [8.316, 4.594, 7.736], [10.48, 0.446, 14.894], [4.426, 3.384, 8.618], [3.601, 2.53, 12.42], [7.156, 4.955, 8.836], [1.886, 2.724, 10.355], [0.412, 2.685, 6.635], [1.203, 8.597, 7.281], [1.874, 0.763, 8.26], [1.94, 2.366, 6.219], [7.144, 6.592, 9.177], [7.008, 8.007, 10.059], [10.326, 4.081, 6.07], [7.068, 9.426, 5.765], [8.041, 10.284, 8.365], [0.317, 2.795, 8.264], [5.484, 8.477, 9.9], [2.074, 2.956, 11.978], [9.375, 7.399, 7.316], [2.1, 6.208, 6.864], [9.219, 7.242, 5.698], [4.06, 9.236, 6.025], [2.875, 1.327, 7.07], [1.093, 1.882, 12.654], [3.12, 4.274, 8.29], [8.546, 5.795, 5.373], [7.532, 6.962, 12.996], [9.445, 1.605, 15.29], [1.636, 7.568, 6.092], [7.786, 9.459, 9.756], [5.764, 4.244, 8.265], [7.485, 4.173, 10.207], [4.796, 3.473, 11.798], [8.265, 1.59, 6.201], [4.171, 8.247, 9.046], [0.476, 6.723, 10.362], [4.625, 3.184, 10.212], [9.058, 3.362, 12.327], [0.289, 7.352, 5.165], [3.415, 0.221, 6.026], [9.824, 5.874, 10.989], [3.004, 8.775, 10.054], [9.588, 9.929, 8.029], [7.304, 7.75, 11.612], [6.329, 3.064, 12.271], [7.534, 5.337, 12.641], [7.849, 1.303, 7.779], [10.303, 8.498, 8.079], [2.657, 5.803, 8.339], [1.425, 5.904, 9.346], [7.112, 9.356, 7.397], [8.732, 4.411, 6.192], [4.313, 8.902, 7.576], [8.168, 8.371, 5.164], [1.034, 1.749, 9.345], [1.808, 9.872, 12.076], [10.48, 8.074, 9.611], [4.19, 2.051, 7.715], [7.878, 3.098, 5.699], [4.176, 9.85, 18.278], [4.135, 9.351, 16.362], [0.732, 6.155, 20.14], [2.166, 8.82, 18.494], [0.694, 4.252, 23.835], [7.633, 3.102, 19.944], [4.196, 4.252, 23.835], [0.695, 9.501, 23.836], [9.447, 1.843, 21.826], [9.515, 0.928, 18.056], [2.422, 0.863, 17.974], [7.695, 9.5, 23.835], [9.302, 3.372, 16.179], [4.165, 4.901, 17.537], [5.903, 7.297, 19.689], [4.197, 9.5, 23.835], [2.617, 7.21, 19.705], [5.946, 9.818, 22.016], [5.944, 1.845, 21.826], [9.447, 9.817, 22.015], [7.687, 5.821, 20.065], [7.911, 8.291, 16.517], [0.795, 4.695, 18.426], [2.445, 8.35, 23.406], [4.192, 7.06, 23.773], [2.44, 5.987, 18.076], [9.446, 3.101, 23.408], [1.201, 6.814, 14.628], [4.196, 5.685, 22.305], [7.698, 4.251, 23.836], [7.698, 7.059, 23.776], [4.197, 1.811, 23.783], [9.326, 7.122, 19.665], [2.445, 4.57, 22.017], [7.666, 8.298, 19.86], [4.213, 5.956, 20.129], [9.446, 4.565, 22.013], [5.946, 3.1, 23.409], [9.446, 8.35, 23.407], [7.732, 0.654, 20.155], [0.696, 7.059, 23.78], [4.197, 0.438, 22.31], [2.44, 7.096, 21.822], [9.333, 3.675, 18.267], [0.696, 1.81, 23.781], [4.114, 0.954, 20.121], [7.301, 4.462, 18.479], [0.637, 10.127, 18.071], [2.448, 1.848, 21.828], [5.476, 3.572, 18.727], [9.394, 2.085, 19.698], [2.446, 3.102, 23.41], [0.734, 0.654, 20.059], [9.81, 6.157, 17.926], [2.313, 1.994, 19.731], [5.947, 4.568, 22.018], [5.947, 7.094, 21.824], [6.009, 1.842, 19.699], [2.74, 3.493, 18.435], [0.663, 3.251, 19.914], [9.324, 4.977, 15.103], [7.697, 0.435, 22.308], [0.695, 5.687, 22.306], [5.836, 0.652, 18.137], [4.201, 8.515, 19.942], [7.696, 1.809, 23.778], [0.697, 0.438, 22.309], [9.918, 8.805, 18.793], [7.698, 5.685, 22.306], [9.449, 7.093, 21.824], [5.946, 8.35, 23.406], [2.447, 9.822, 22.018], [2.386, 9.08, 14.763], [6.058, 4.495, 14.594], [5.81, 8.619, 18.157], [5.948, 6.028, 17.952], [3.014, 6.032, 13.669], [5.773, 7.753, 16.103], [1.54, 0.9, 15.068], [0.818, 3.721, 16.614], [10.121, 5.229, 13.016], [4.207, 3.548, 16.083], [0.056, 9.652, 16.006], [9.698, 7.211, 15.714], [2.494, 2.37, 16.315], [1.719, 4.4, 12.627], [8.996, 7.241, 13.616], [10.19, 10.437, 13.336], [4.26, 6.098, 15.773], [7.366, 3.781, 16.592], [7.778, 9.749, 18.194]]}, "structure_after_r2SCAN": {"cell_angstrom": [10.5, 10.5, 29.0], "elements": "Si O Si O O O O O O Si O O O O Si Si O Si O Si O O O O Si O Si Si O O Si O O Si Si Si O O O Si O Si O O O Si Si Si Si O O O O O O O O O O O Si Si O O Si O O Si O O O O Hf O O O O O O O O O O O Hf Hf Hf O Hf O O O O O Hf Hf O O Hf O Hf O O O Hf O O O O Hf Hf O O Hf O O O O Hf Hf O O Hf Hf O O Hf O O Hf O O O Hf Hf O O O Hf O Hf O Hf O Sr Sr O O Gd Gd O O Gd O O Gd Gd O O O O O Gd", "tags": "1110101011001010111000011000011000001001101011011110011011100010000111001111212221121112122211122121222212112221222121112112111221111221122122221111111111111111111", "positions_angstrom": [[7.676, 3.77, 11.692], [0.154, 0.762, 10.373], [2.499, 8.452, 11.55], [9.895, 1.526, 6.092], [4.51, 4.798, 12.392], [2.95, 8.216, 5.37], [3.437, 8.064, 12.81], [3.954, 6.67, 8.795], [6.272, 6.91, 13.894], [0.485, 0.393, 11.945], [7.539, 0.433, 5.324], [5.524, 9.154, 5.295], [1.517, 7.137, 11.533], [8.316, 4.594, 7.736], [10.054, 0.307, 14.7], [4.426, 3.384, 8.618], [3.6, 2.391, 12.4], [7.156, 4.931, 8.818], [1.884, 2.651, 10.35], [0.412, 2.685, 6.635], [1.203, 8.597, 7.281], [1.874, 0.763, 8.26], [1.94, 2.366, 6.219], [7.129, 6.566, 9.144], [6.998, 8.001, 9.981], [10.326, 4.081, 6.07], [7.068, 9.426, 5.765], [8.041, 10.284, 8.365], [0.317, 2.795, 8.264], [5.485, 8.5, 9.857], [2.068, 2.814, 11.966], [9.375, 7.399, 7.316], [2.1, 6.208, 6.864], [9.219, 7.242, 5.698], [4.06, 9.236, 6.025], [2.875, 1.327, 7.07], [1.101, 1.716, 12.633], [3.12, 4.274, 8.29], [8.546, 5.795, 5.373], [7.461, 6.826, 12.82], [8.956, 1.43, 14.997], [1.636, 7.568, 6.092], [7.789, 9.457, 9.747], [5.764, 4.244, 8.265], [7.491, 4.061, 10.131], [4.78, 3.348, 11.756], [8.265, 1.59, 6.201], [4.164, 8.249, 9.032], [0.462, 6.675, 10.336], [4.619, 3.071, 10.182], [9.04, 3.203, 12.241], [0.289, 7.352, 5.165], [3.415, 0.221, 6.026], [9.81, 5.826, 10.96], [3.005, 8.776, 10.048], [9.588, 9.929, 8.029], [7.253, 7.72, 11.525], [6.311, 2.943, 12.221], [7.503, 5.219, 12.47], [7.849, 1.303, 7.779], [10.303, 8.498, 8.079], [2.657, 5.803, 8.339], [1.406, 5.868, 9.32], [7.112, 9.356, 7.397], [8.732, 4.411, 6.192], [4.313, 8.902, 7.576], [8.168, 8.371, 5.164], [1.013, 1.731, 9.312], [1.649, 9.753, 12.024], [10.488, 8.055, 9.614], [4.19, 2.051, 7.715], [7.878, 3.098, 5.699], [3.898, 9.874, 17.966], [3.82, 9.538, 16.033], [0.468, 6.145, 19.806], [1.889, 8.817, 18.11], [0.428, 4.251, 23.463], [7.362, 3.083, 19.654], [3.929, 4.251, 23.463], [0.429, 9.5, 23.463], [9.181, 1.842, 21.454], [9.31, 1.025, 17.682], [2.168, 0.87, 17.69], [7.429, 9.499, 23.462], [9.001, 3.158, 15.996], [3.91, 4.95, 17.283], [5.625, 7.295, 19.31], [3.93, 9.499, 23.463], [2.325, 7.214, 19.338], [5.68, 9.817, 21.643], [5.678, 1.844, 21.454], [9.18, 9.816, 21.642], [7.442, 5.823, 19.76], [7.594, 8.266, 16.204], [0.525, 4.666, 18.105], [2.178, 8.349, 23.034], [3.926, 7.059, 23.401], [2.134, 5.983, 17.739], [9.18, 3.1, 23.036], [0.976, 6.609, 14.473], [3.93, 5.684, 21.933], [7.432, 4.25, 23.464], [7.432, 7.058, 23.404], [3.931, 1.81, 23.41], [9.055, 7.149, 19.336], [2.179, 4.569, 21.645], [7.374, 8.286, 19.46], [3.923, 5.947, 19.737], [9.18, 4.564, 21.641], [5.68, 3.099, 23.036], [9.18, 8.349, 23.034], [7.484, 0.658, 19.799], [0.43, 7.058, 23.407], [3.931, 0.437, 21.938], [2.174, 7.095, 21.449], [9.074, 3.715, 18.027], [0.43, 1.809, 23.409], [3.857, 0.936, 19.78], [7.032, 4.434, 18.213], [0.384, 10.152, 17.726], [2.181, 1.847, 21.455], [5.183, 3.573, 18.474], [9.136, 2.102, 19.375], [2.18, 3.101, 23.038], [0.47, 0.655, 19.716], [9.54, 6.143, 17.664], [2.056, 2.0, 19.388], [5.681, 4.567, 21.645], [5.68, 7.092, 21.451], [5.744, 1.839, 19.352], [2.486, 3.5, 18.103], [0.419, 3.238, 19.587], [8.907, 4.797, 14.974], [7.431, 0.434, 21.936], [0.429, 5.686, 21.933], [5.561, 0.653, 17.801], [3.912, 8.493, 19.594], [7.43, 1.808, 23.405], [0.431, 0.437, 21.936], [9.678, 8.846, 18.512], [7.432, 5.684, 21.934], [9.183, 7.092, 21.451], [5.68, 8.35, 23.033], [2.181, 9.821, 21.646], [1.993, 8.947, 14.638], [6.036, 4.46, 14.464], [5.482, 8.608, 17.786], [5.743, 5.983, 17.654], [2.933, 5.95, 13.552], [5.456, 7.935, 15.639], [1.07, 0.768, 15.103], [0.516, 3.599, 16.348], [10.068, 5.114, 12.992], [3.964, 3.684, 15.77], [-0.395, 9.485, 15.764], [9.421, 7.151, 15.562], [2.292, 2.36, 15.972], [1.685, 4.23, 12.648], [8.904, 7.134, 13.453], [9.954, 10.358, 13.111], [4.008, 6.24, 15.607], [7.081, 3.478, 16.464], [7.506, 9.773, 17.805]]}, "run_times": ["melt and quench of 2 cells with the learned potential PET-MAD, 64 runs (163 atoms): 2,127 to 6,183 s each on 4 vCPUs (AMD EPYC, Intel Xeon).", "r²SCAN relaxation in VASP, 128 runs (163 atoms): 764 to 6,133 s each on 16 vCPUs (AMD EPYC, Intel Xeon).", "HSE06 single point in VASP, 4 runs (163 atoms): 1,410 to 1,821 s each on 16 vCPUs (AMD EPYC, Intel Xeon)."]}